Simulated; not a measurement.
{"formula": "Co4ZnGe2", "space_group": "R-3m", "property": "relaxed structure and formation energy", "method": {"name": "r²SCAN", "program": "dft", "known_error": "On magnetic metals in our tests, it missed measured formation enthalpies by 0.08 eV per atom and volumes by 2% on average. Its competing phases and elements may have used any of our builds. Put on one zero, their energies agreed within 0.13 meV per atom in nine of ten, but about one magnetic run in fifty ended in another state."}, "notes": ["A learned potential took the relaxation's first steps, and DFT finished it. No distortion of lower symmetry was looked for, except any that an order of spins or orbitals brings, so the crystal may be unstable against one.", "The hull is built from a list of measured and predicted phases of these elements, in the same method. Most of those were relaxed by a learned potential and then loosely by DFT, which in a few left the potential's cell as it was.", "In our tests the cohesive energies of 22 transition metals missed by 0.4 eV per atom on average, and a compound carries its elements' errors in proportion.", "The states at the Fermi level are averaged over about 0.1 eV.", "A label such as Co1 counts that element's sites, in the structure's order.", "The formation energy is relative to ferromagnetic fcc Co (lower in r²SCAN than its usual form), hcp Zn and diamond Ge.", "Our list of phases has no other structure of this formula, so none was compared.", "r²SCAN puts the magnetic metals Cr, Fe and Co too low in energy beside many of their compounds, so one that has been made can seem unstable, most of all where that element is among its competing phases. In our tests, the formation energies of CoSb, Co₂P, Zr₂Co, HfCo₂, FeGe, FeSi and Cr₃Si lay about 0.1 to 0.2 eV per atom above measured ones, but those of Pt's alloys with Cr or Fe (CrPt₃, FePt, FePt₃ and Fe₃Pt) lay about as far below."], "caution": "Some of these results are doubtful; see the notes after them.", "values": {"formation_energy_eV_per_atom": 0.101, "energy_above_hull_meV_per_atom": 177, "cohesive_energy_eV_per_atom": 3.92, "band_gap_eV": 0.0, "states_at_fermi_level_per_eV_per_atom": 0.43, "unenhanced_sommerfeld_coefficient_mJ_per_K2_per_mol_of_atoms": 1.0, "density_g_per_cm3": 8.67, "volume_Å3_per_atom": 12.22, "magnetic_order": "antiferromagnetic", "kind_of_order_is_decided_in_this_method": true, "net_moment_μB_per_formula_unit": 0.0, "dimensions_of_bonding": 3, "is_polar": false, "nearest_neighbours_Å": {"Co–Ge": 2.31, "Co–Zn": 2.41}, "neighbours": {"Co1": "4 Ge (1 at 2.31 and 3 at 2.38 Å), 1 Zn at 2.43 Å and 6 Co (3 at 2.76 and 3 at 2.77 Å)", "Co2": "3 Zn at 2.41 Å, 4 Ge (3 at 2.42 and 1 at 2.53 Å) and 6 Co (3 at 2.77 and 3 at 2.81 Å)", "Zn": "8 Co (6 at 2.41 and 2 at 2.43 Å) and 6 Ge at 2.83 Å", "Ge": "8 Co at 2.31 to 2.53 Å and 3 Zn at 2.83 Å"}, "shortest_distances_of_other_pairs_Å": {"Ge–Ge": 3.79, "Zn–Zn": 3.92}, "lowest_mixture_of_other_formulas": [{"formula": "CoGe", "space_group": "Pnma", "share_of_atoms": 0.571, "formation_energy_eV_per_atom": -0.104, "structure_is_by_analogy": true}, {"formula": "Co2Zn3", "space_group": "P4_132", "share_of_atoms": 0.238, "formation_energy_eV_per_atom": -0.069, "structure_is_from": "our own calculations"}, {"formula": "Co", "share_of_atoms": 0.191}], "energy_above_that_mixture_meV_per_atom": 177}, "structure": {"cell": {"a": 3.919, "c": 19.288}, "sites": [["Co", "6c", 0, 0, 0.1258], ["Co", "6c", 0, 0, 0.3767], ["Zn", "3a", 0, 0, 0], ["Ge", "6c", 0, 0, 0.2456]], "relaxed_in": "r²SCAN", "before_relaxation": {"source": "a calculated one from the Alexandria database", "space_group": "R-3m", "cell": {"a": 3.95, "c": 19.472}, "sites": [["Co", "6c", 0, 0, 0.1261], ["Co", "6c", 0, 0, 0.3772], ["Zn", "3a", 0, 0, 0], ["Ge", "6c", 0, 0, 0.2458]]}}, "notes_on_the_results": {"notes": ["DFT often gives a metal weak moments that the real one lacks, so this one's may not be real."]}, "run_times": {"relaxation_and_ground_state": ["The learned potential PET-OMat, first guess at the structure, which DFT may not use (7 atoms): 7 s on 4 vCPUs (AMD EPYC).", "r²SCAN single point (7 atoms, 108 k-points, spin-polarised): 2.4 min on 4 vCPUs (Intel Xeon).", "r²SCAN relaxation, 4 runs (spin-polarised): from 16 s (7 atoms, 500 k-points, 8 steps) to 41 s (14 atoms, 240 k-points, 5 steps) on 16 vCPUs (Intel Xeon), summing to 1.9 min.", "r²SCAN relaxation (7 atoms, 500 k-points, 6 steps): 14 s on 4 vCPUs (Intel Xeon).", "r²SCAN single point, 14 runs: from 13 s (7 atoms, 500 k-points, light settings) to 64 s (7 atoms, 500 k-points, spin-polarised, light settings) on 4 vCPUs (Intel Xeon), summing to 8.2 min.", "r²SCAN single point, 13 runs (spin-polarised): from 16 s (14 atoms, 256 k-points, light settings) to 76 s (14 atoms, 800 k-points) on 16 vCPUs (Intel Xeon), summing to 7.2 min.", "r²SCAN single point with band energies (14 atoms, 800 k-points, bands at 366 k-points, spin-polarised): 1.9 min on 16 vCPUs (Intel Xeon).", "Together these used 3.7 vCPU-hours."]}}